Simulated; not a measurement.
{"formula": "HfZn2", "space_group": "P6_3/mmc", "property": "surface energy and work function", "of": {"face": "(1 0 -1 0)", "termination": "half a plane of Zn, with Hf2Zn3 at 0.76 Å beneath it as cut"}, "method": {"name": "r²SCAN on a slab", "program": "dft", "known_error": "In our r²SCAN tests on four faces of Fe and Ni, work functions were 0.25 to 1.0 eV too low, and Fe's mean surface energy matched measurement; other magnets' are untested."}, "notes": ["The slab was started in the crystal's magnetic order, and no other was tried at the face.", "The surface stress is rough: in our test on one face of a metal, it went from 0.8 to 1.9 N/m with the mesh and the thickness.", "The moments are sizes, for each element's outermost atoms, however deep those lie. Each is within a sphere whose radius is about 0.4 of its atom's shortest bond, so a change in that bond at the face changes the value by that alone.", "The cut leaves half of one plane on each side, and a face that ends in a whole plane can have very different values.", "The cut breaks 37.0 Hf–Zn (3.01 to 3.04 Å), 18.5 Zn–Zn (2.57 to 2.66 Å) and 4.6 Hf–Hf (3.17 Å) bonds per nm², for the two new faces together.", "The slab is bare and stoichiometric. A learned potential (PET-OMat) chose its cut and starting positions, from which r²SCAN relaxed it. A reconstruction may have been missed, and no other thickness was tried.", "The values leave out spin–orbit coupling.", "The remaining notes are on the crystal's structure and ground state.", "r²SCAN can give a metal moments that are too large, or that the real one lacks, and can choose the wrong order."], "structure": {"cell": {"a": 5.163, "c": 16.761}, "sites": [["Hf", "4e", 0, 0, 0.0921], ["Hf", "4f", "1/3", "2/3", 0.1562], ["Zn", "4f", "1/3", "2/3", 0.627], ["Zn", "6g", 0.5, 0, 0], ["Zn", "6h", 0.8384, 0.6768, 0.25]], "relaxed_in": "r²SCAN", "starting_structure": "a calculated one from the Materials Project", "slab": {"atoms": 72, "thickness_A": 13.4, "surface_cell": {"a": 5.16, "b": 16.76, "gamma": 90.0}}}, "values": {"surface_energy_J_per_m2": 1.8, "work_function_eV": 4.22, "tensile_surface_stress_averaged_over_directions_N_per_m": 1.3, "outer_atoms_move_out_from_slab_middle_A": {"Zn": -0.11}, "moment_within_spheres_of_topmost_atoms_μB": {"Hf": 0.55}, "their_moment_within_spheres_in_the_crystal_μB": {"Hf": 0.59}}, "ground_state": {"method": "r²SCAN", "program": "dft", "energy_above_hull_meV_per_atom": 0, "magnetic_order": "ferromagnetic"}, "notes_on_the_results": {"notes": ["Another cut of this face gives 1.81 J/m², as the mean of its two sides.", "Another cut of this face gives 1.8 J/m², as the mean of its two sides."]}, "run_times": {"this_property": ["The learned potential PET-OMat, first guess at the structure, which DFT may not use (24 atoms): 9 s on 4 vCPUs (AMD EPYC).", "The learned potential PET-OMat, screening and relaxations of candidate slabs, 3 runs (at most 96 atoms): from 51 s (1 face) to 96 s (6 faces) on 16 vCPUs (Intel Xeon), summing to 3.4 min.", "r²SCAN relaxation in a fixed cell, 2 runs (24 atoms, 49 k-points, spin-polarised, cell with vacuum): 2.6 min (5 steps) and 4.5 min (4 steps) on 4 vCPUs (Intel Xeon Platinum 8488C).", "r²SCAN relaxation in a fixed cell, 5 runs (72 atoms, 21 k-points, spin-polarised, cell with vacuum): from 5.0 min (4 steps) to 27 min (5 steps) on 16 vCPUs (Intel Xeon), summing to 68 min.", "r²SCAN single point, 5 runs (spin-polarised): from 37 s (24 atoms, 121 k-points, cell with vacuum) to 9.9 min (24 atoms, 660 k-points) on 16 vCPUs, summing to 27 min.", "r²SCAN single point (24 atoms, 121 k-points, spin-polarised, cell with vacuum): 5.9 min on 4 vCPUs (Intel Xeon Platinum 8488C).", "r²SCAN single point, 3 runs (spin-polarised): from 10 s (24 atoms, 660 k-points) to 28 s (72 atoms, 44 k-points, cell with vacuum) on one H100 GPU, summing to 56 s.", "r²SCAN single point (72 atoms, 44 k-points, spin-polarised, cell with vacuum): 18 min on 32 vCPUs (Intel Xeon).", "Together these used 37 vCPU-hours and 56 s of an H100.", "These runs were for 7 cuts of its faces together."]}}